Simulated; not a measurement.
{"series": "Competing phases: rutile TiO₂ with 2 Al for Ti in 16 formula units, made neutral, in the lowest arrangement found, stress-free", "what_changes": "what makes it neutral", "about": "These values are gathered from the members' own records, and the series may have further members that aren't given here. A pair of members is compared in the methods that have both. The methods disagree on it if two put it in opposite orders, each by more than any stated margin, and it's otherwise too close to tell if one is within that margin. Signs are counted likewise. A percentage is null where the mean size is within the margin. Agreement between methods doesn't show that they're right.", "quantities": [{"quantity": "the anatase phase's energy over the rutile one's, in meV per formula unit", "methods_and_checks": ["DFT in VASP at 0 K, in small ordered cells, from structures that the learned potential PET-MAD proposed. Each functional has its own relaxations, but for HSE06, which is on the r²SCAN+rVV10 structures. Of the checks against measurements that bear on such cells, r²SCAN+rVV10 passed none and missed 1, as the members' records say. A doped cell is one arrangement in one shape of cell, either of which can decide the sign of a change. Every method here puts undoped anatase, brookite and α-PbO₂-type TiO₂ below rutile, though all three are measured to lie above it."], "members": [{"member": "1 Mo for Ti", "r²SCAN+rVV10": 28.3, "PBEsol": -26.6, "LDA": 2.7, "HSE06": -57.6}, {"member": "1 O vacancy", "r²SCAN+rVV10": 30.5, "PBEsol": -24.5, "LDA": 7.1, "HSE06": -64.5}], "agreement": {"margin": 1.5, "all methods": {"on_each_member's_sign": {"agree": 0, "disagree": 2}, "on_each_pair's_order": {"agree": 0, "disagree": 1}}, "PBEsol against r²SCAN+rVV10": {"on_each_member's_sign": {"agree": 0, "disagree": 2}, "on_each_pair's_order": {"agree": 1, "disagree": 0}, "mean_difference": -55.0, "mean_absolute_difference_as_percent_of_the_mean_size": 186.9, "mean_absolute_difference_in_changes_between_members_as_percent_of_their_mean_size": 4.5}, "LDA against r²SCAN+rVV10": {"on_each_member's_sign": {"agree": 2, "disagree": 0}, "on_each_pair's_order": {"agree": 1, "disagree": 0}, "mean_difference": -24.5, "mean_absolute_difference_as_percent_of_the_mean_size": 83.3, "mean_absolute_difference_in_changes_between_members_as_percent_of_their_mean_size": 100.0}, "HSE06 against r²SCAN+rVV10": {"on_each_member's_sign": {"agree": 0, "disagree": 2}, "on_each_pair's_order": {"agree": 0, "disagree": 1}, "mean_difference": -90.5, "mean_absolute_difference_as_percent_of_the_mean_size": 307.7, "mean_absolute_difference_in_changes_between_members_as_percent_of_their_mean_size": 413.6}}}, {"quantity": "the α-PbO₂-type phase's energy over the rutile one's, in meV per formula unit", "methods_and_checks": ["DFT in VASP at 0 K, in small ordered cells, from structures that the learned potential PET-MAD proposed. Each functional has its own relaxations, but for HSE06, which is on the r²SCAN+rVV10 structures. Of the checks against measurements that bear on such cells, r²SCAN+rVV10 passed none and missed 1, as the members' records say. A doped cell is one arrangement in one shape of cell, either of which can decide the sign of a change. Every method here puts undoped anatase, brookite and α-PbO₂-type TiO₂ below rutile, though all three are measured to lie above it."], "members": [{"member": "1 Mo for Ti", "r²SCAN+rVV10": -15.2, "PBEsol": -9.7, "LDA": -14.4, "HSE06": 2.6}, {"member": "1 O vacancy", "r²SCAN+rVV10": 24.6, "PBEsol": 30.7, "LDA": 21.7, "HSE06": 42.4}], "agreement": {"margin": 1.5, "all methods": {"on_each_member's_sign": {"agree": 1, "disagree": 1}, "on_each_pair's_order": {"agree": 1, "disagree": 0}}, "PBEsol against r²SCAN+rVV10": {"on_each_member's_sign": {"agree": 2, "disagree": 0}, "on_each_pair's_order": {"agree": 1, "disagree": 0}, "mean_difference": 5.8, "mean_absolute_difference_as_percent_of_the_mean_size": 29.1, "mean_absolute_difference_in_changes_between_members_as_percent_of_their_mean_size": 1.5}, "LDA against r²SCAN+rVV10": {"on_each_member's_sign": {"agree": 2, "disagree": 0}, "on_each_pair's_order": {"agree": 1, "disagree": 0}, "mean_difference": -1.05, "mean_absolute_difference_as_percent_of_the_mean_size": 9.3, "mean_absolute_difference_in_changes_between_members_as_percent_of_their_mean_size": 9.3}, "HSE06 against r²SCAN+rVV10": {"on_each_member's_sign": {"agree": 1, "disagree": 1}, "on_each_pair's_order": {"agree": 1, "disagree": 0}, "mean_difference": 17.8, "mean_absolute_difference_as_percent_of_the_mean_size": 89.4, "mean_absolute_difference_in_changes_between_members_as_percent_of_their_mean_size": 0.0}}}]}